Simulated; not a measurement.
{"formula": "BaHgSnS4", "space_group": "Pnn2", "property": "electric field gradients and quadrupole couplings", "method": {"name": "r²SCAN+rVV10", "program": "dft", "known_error": "These runs use's own PAW data, which differ from the ground state's."}, "notes": ["The gradients are for atoms at rest. Vzz is the tensor's principal value of largest size. A coupling is the size of eQVzz/h, for the isotope's tabulated quadrupole moment Q (Stone, IAEA, INDC(NDS)-0833, 2021). A site's number counts its element's sites in the structure's order.", "Spin–orbit coupling is left out, which can move the gradients at and beside Hg and Sn. In our tests it moved some heavy elements' by next to nothing, and Bi's in Bi₂Se₃ by over half.", "We haven't compared a gradient at Hg with measurement, so the known error doesn't cover it.", "The remaining notes are on the crystal's structure and ground state.", "The gap in r²SCAN+rVV10 is typically 20 to 30% too narrow, by our tests."], "caution": "Some of these results are doubtful; see the notes after them.", "structure": {"cell": {"a": 10.795, "b": 10.88, "c": 6.637}, "sites": [["Ba", "2a", 0, 0, 0.0314], ["Ba", "2b", 0, 0.5, 0], ["Hg", "4c", 0.1754, 0.1971, 0.5523], ["Sn", "4c", 0.2114, 0.7622, 0.5316], ["S", "4c", 0.0495, 0.756, 0.769], ["S", "4c", 0.0964, 0.2567, 0.2299], ["S", "4c", 0.2267, 0.5798, 0.3182], ["S", "4c", 0.2346, 0.9279, 0.3041]], "relaxed_in": "r²SCAN+rVV10", "starting_structure": "a measured one from the Crystallography Open Database"}, "values": {"sites": {"Ba1": {"Vzz_1e21_V_per_m2": 5.47, "asymmetry": 0.71, "isotope": "137Ba", "quadrupole_coupling_size_MHz": 31.2, "highest_NQR_line_MHz": 16.9}, "Ba2": {"Vzz_1e21_V_per_m2": 4.48, "asymmetry": 0.98, "isotope": "137Ba", "quadrupole_coupling_size_MHz": 25.6, "highest_NQR_line_MHz": 14.7}, "Hg": {"Vzz_1e21_V_per_m2": -51.9, "asymmetry": 0.36, "Vzz_axis": "towards a neighbouring S", "isotope": "201Hg", "quadrupole_coupling_size_MHz": 486, "highest_NQR_line_MHz": 248}, "Sn": {"Vzz_1e21_V_per_m2": -11.0, "asymmetry": 0.59}, "S1": {"Vzz_1e21_V_per_m2": 14.2, "asymmetry": 0.32, "isotope": "33S", "quadrupole_coupling_size_MHz": 23.9, "highest_NQR_line_MHz": 12.1}, "S2": {"Vzz_1e21_V_per_m2": -13.5, "asymmetry": 0.59, "isotope": "33S", "quadrupole_coupling_size_MHz": 22.6, "highest_NQR_line_MHz": 11.9}, "S3": {"Vzz_1e21_V_per_m2": -13.3, "asymmetry": 0.46, "isotope": "33S", "quadrupole_coupling_size_MHz": 22.4, "highest_NQR_line_MHz": 11.6}, "S4": {"Vzz_1e21_V_per_m2": 14.8, "asymmetry": 0.11, "isotope": "33S", "quadrupole_coupling_size_MHz": 24.8, "highest_NQR_line_MHz": 12.4}}}, "ground_state": {"method": "r²SCAN+rVV10", "program": "dft", "energy_above_hull_meV_per_atom": 3, "magnetic_order": "none"}, "notes_on_the_results": {"notes": ["Where the asymmetry is near 1, Vzz's sign and axis say little.", "The remaining notes are on the crystal's structure and ground state.", "The crystal's relaxation moved far from the starting structure."]}, "run_times": {"this_property": ["r²SCAN+rVV10 single point with electric field gradients (28 atoms, 54 k-points): 1.9 min on 4 vCPUs (Intel Xeon)."]}}